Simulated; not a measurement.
{"formula": "CrNiRhIr", "space_group": "Pmm2", "property": "magnetic moments under pressure", "method": {"name": "r²SCAN, from cells of slightly less and more volume with the shape and atoms relaxed, at 0 K", "program": "dft", "known_error": "In our tests of r²SCAN on three strongly magnetic metals, the net moment's fall with pressure was within 12% of the measured one in two of them, but three times too small in YFe₂, and in 29 crystals whose d ln m/d ln V was 1 or more, another meta-GGA found no magnetic order in half, and typically differed by a factor of two in the rest."}, "notes": ["The values leave out spin–orbit coupling.", "The remaining notes are on the crystal's structure and ground state.", "r²SCAN puts the magnetic metals Cr, Fe and Co too low in energy beside many of their compounds, so one that has been made can seem unstable, most of all where that element is among its competing phases.", "r²SCAN can give a metal moments that are too large, or that the real one lacks, and can choose the wrong order."], "caution": "The crystal's structure or ground state is in some doubt; see the notes after the results.", "values": {"log_moment_slope_with_log_volume": 2.54, "hydrostatic_bulk_modulus_GPa": 227}, "structure": {"cell": {"a": 2.706, "b": 3.564, "c": 5.349}, "sites": [["Cr", "1a", 0, 0, 0], ["Ni", "1a", 0, 0, 0.4957], ["Rh", "1d", 0.5, 0.5, 0.7412], ["Ir", "1d", 0.5, 0.5, 0.2485]], "relaxed_in": "r²SCAN", "starting_structure": "a calculated one from the Alexandria database"}, "ground_state": {"method": "r²SCAN", "program": "dft", "energy_above_hull_meV_per_atom": 77, "magnetic_order": "ferrimagnetic", "kind_of_order_is_decided_in_this_method": false}, "notes_on_the_results": {"notes": ["With 2% less and more volume (steps of 0.02 in ln V), and the shape and atoms relaxed, in the same magnetic order, the pressure changes by +4.79 and −4.29 GPa, which is a bulk modulus of 227 GPa. Each 1% of volume changes a by 0.31%, b by 0.39% and c by 0.30%.", "The integral of the spin density's size, which is 1.09 μB per atom, changes by −5.13% when squeezed and by +5.02% when stretched, so d ln m/d ln V is 2.54. The net moment changes by −0.018 and +0.024 μB per formula unit.", "The remaining notes are on the crystal's structure and ground state.", "The magnetic order is undecided, since the lowest states are too close to rank with confidence."]}, "run_times": {"this_property": ["r²SCAN relaxation in a fixed cell, 8 runs (4 atoms, 3,978 k-points, spin-polarised): from 21 s to 79 s (both of those: 2 steps) on 16 vCPUs, summing to 6.4 min."]}}